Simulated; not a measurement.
{"formula": "BaSnO2", "space_group": "P2_1/c", "property": "electronic permittivity and Born charges", "method": {"name": "HSE06 perturbation theory, with the ions held, on the structure from r²SCAN", "program": "dft", "known_error": "In our tests of HSE06 on 19 crystals without moments, the electronic permittivity was typically 2% from the measured one, and at worst 35% too low."}, "notes": ["Those differ slightly, which adds to the error of any difference between the runs, and can by itself fail a check.", "The indices and the reflectance, at normal incidence, hold well below the gap and above the vibrations, and the polarisability is by Clausius and Mossotti's relation. A single permittivity is a mean over directions, and the single index and the reflectance follow from the mean electronic permittivity. The principal indices are listed lowest first, and the birefringence is their spread.", "Tensors have x along a and y in the plane of a and b, and a Born tensor is that of the atom at its site's listed position, with a row for each direction of the field. An element's sites are numbered in the structure's order.", "The structure's stability wasn't tested in HSE06.", "The values leave out spin–orbit coupling.", "The remaining notes are on the crystal's structure and ground state.", "The gap in r²SCAN is typically 20 to 30% too narrow, by our tests."], "caution": "Some of these results are doubtful; see the notes after them.", "values": {"electronic_permittivity": 4.84, "refractive_index": 2.2, "principal_refractive_indices": [2.151, 2.198, 2.252], "birefringence": 0.101, "reflectance_below_the_gap": 0.141, "electronic_polarisability_Å3_per_formula_unit": 10.6, "electronic_permittivity_tensor": [[4.63, 0, 0], [0, 4.83, 0], [0, 0, 5.07]], "born_charges_e": [{"site": "Ba", "mean": 2.78, "tensor": [[2.85, 0.17, 0.01], [0.07, 2.67, 0.11], [-0.07, 0.11, 2.8]]}, {"site": "Sn", "mean": 2.34, "tensor": [[2.31, -0.14, -0.11], [-0.23, 2.41, 0.29], [-0.01, -0.12, 2.29]]}, {"site": "O1", "mean": -2.47, "tensor": [[-3.39, 0.23, -0.14], [-0.21, -2.03, 0.07], [-0.01, 0.05, -2.0]]}, {"site": "O2", "mean": -2.64, "tensor": [[-1.77, -0.05, 0.25], [-0.02, -3.05, -0.89], [0.09, -1.58, -3.09]]}]}, "structure": {"cell": {"a": 5.268, "b": 11.015, "c": 5.464, "beta": 92.37}, "sites": [["Ba", "4e", 0.0149, 0.1263, 0.2418], ["Sn", "4e", 0.4893, 0.6285, 0.7556], ["O", "4e", 0.1221, 0.1288, 0.7329], ["O", "4e", 0.448, 0.6979, 0.1063]], "relaxed_in": "r²SCAN", "starting_structure": "a calculated one from the Open Quantum Materials Database"}, "ground_state": {"method": "r²SCAN", "program": "dft", "energy_above_hull_meV_per_atom": 89, "magnetic_order": "none"}, "notes_on_the_results": {"notes": ["The field's k-mesh was a little too coarse. So HSE06's response is corrected by two thirds of the change that r²SCAN shows from that mesh to a converged one, since HSE06's electronic permittivity changed by about that share in our tests. Uncorrected, the mean electronic permittivity is 4.76."]}, "run_times": {"this_property": ["HSE06 single point (16 atoms, 16 k-points): 17 s on 16 vCPUs (AMD EPYC).", "HSE06 DFPT permittivity and Born charges with their ground state (16 atoms, 16 k-points): 14 min on 16 vCPUs (AMD EPYC).", "r²SCAN DFPT permittivity and Born charges with their ground state (16 atoms, 16 k-points): 68 s on 16 vCPUs (AMD EPYC).", "r²SCAN DFPT permittivity and Born charges with their ground state (16 atoms, 48 k-points, further k-points of its own for the field's response): 31 s on 16 vCPUs (AMD EPYC).", "Together these used 4.2 vCPU-hours."]}}